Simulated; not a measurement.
{"material": "amorphous Cu₇₅Ni₁₃Zr₁₂", "family": "amorphous metals", "design": {"base": "Cu", "second": "Zr", "second_percent": 12, "third": "Ni", "third_percent": 13, "fourth": null, "fourth_percent": 0}, "nominal_atomic_percent": {"Cu": 75.0, "Ni": 13.0, "Zr": 12.0}, "method": "One cell of this glass, which learned potentials quenched from the melt and DFT then relaxed. One cell's values scatter about the glass's. So fast a quench leaves more disorder than a real glass has, and the composition may really crystallise or unmix. VASP then calculated the cells in r²SCAN at one k-point, without spin. A cell counts as relaxed if no force is over 0.15 eV/Å. For the moduli, our DFT code relaxed the atoms of this cell further, to a tolerance of 0.01 eV/Å, in r²SCAN at one k-point, at VASP's volume and with spin treated as in VASP. No atom moved by more than 0.06 Å. Our DFT code then relaxed the atoms again under each of six strains, at ±1%. A cell gives no moduli if an atom then moves by over 0.15 Å. One k-point is coarse for a metal, so a finer mesh could move the moduli either way. The moduli are Voigt's averages, an upper bound. Neighbours are counted within the mean of their solid-angle shells, and their means are over the atoms. The mean bond length averages each kind of bond's median. The formation energy is from the elements' crystals and molecules, whose runs had their own cutoff and k-meshes, with no correction.", "check_against_measurements": {"summary": "Against measurements on amorphous metals, this method's mean error, and its root-mean-square error in a change, were: density 3% high and 9% (31 cases); Young's modulus 9% low and 17% (58 cases, and 2 with no value). Over amorphous materials of all sorts, they were 1% high and 2% for 50 bond lengths, and 1% high and 13% for 53 coordination numbers. No formation energy or thermal conductivity was compared. Magnetisations were compared almost only for alloys rich in Fe, Co and Ni. The spins start parallel, so a dilute alloy can keep a moment here and really be no ferromagnet, as Co₄₅Y₅₅ did, with 0.12 T. Moduli for which DFT relaxed the atoms under strain, as here, weren't compared with measurements. In those that were, a learned potential proposed how the atoms shift, which relaxes them less fully, and so gives stiffer values. So this record's method is probably further below measured moduli, on average, than that comparison shows.", "properties": {"density": {"bar": "missed, with an error in a change of 9%, against a bar of 5.5% and 80% for predicting no change", "least_change_taken_as_resolved": "10%"}, "Young's modulus": {"bar": "unchecked", "least_change_taken_as_resolved": "22%"}}}, "atoms_in_the_cell": {"Cu": 74, "Ni": 13, "Zr": 12}, "density_g_per_cm3": 8.604, "youngs_modulus_gpa": 84.903, "mean_coordination": 12.081, "mean_bond_length_angstrom": 2.608, "formation_energy_ev_per_atom": -0.024, "bulk_modulus_gpa": 152.731, "shear_modulus_gpa": 30.164, "failures": [], "structure_from_the_learned_potential": {"cubic_cell_side_angstrom": 10.82, "positions_angstrom": {"Cu": [[8.95, 4.777, 4.631], [4.673, 5.258, 4.315], [2.269, 4.87, 5.634], [6.851, 9.129, 0.76], [8.988, 2.072, 0.919], [5.483, 7.603, 4.576], [9.305, 2.162, 5.276], [1.164, 7.234, 5.287], [2.209, 9.262, 6.687], [2.135, 3.787, 0.114], [9.445, 6.028, 2.544], [5.58, 5.804, 6.534], [2.935, 7.427, 1.47], [3.629, 5.282, 7.782], [7.783, 5.948, 7.772], [4.332, 3.521, 6.063], [5.498, 10.272, 4.164], [10.077, 7.357, 8.873], [9.206, 8.177, 1.796], [9.839, 6.308, 6.45], [3.586, 10.293, 8.426], [8.417, 3.796, 6.852], [0.865, 5.791, 9.942], [0.015, 0.2, 0.655], [10.793, 4.133, 6.221], [3.988, 2.021, 7.927], [4.502, 9.035, 6.148], [9.933, 4.756, 8.535], [4.983, 0.168, 0.289], [8.975, 10.696, 6.592], [5.709, 10.55, 7.36], [5.621, 5.969, 8.981], [9.996, 1.295, 3.007], [0.85, 2.355, 1.521], [3.964, 0.658, 2.639], [7.106, 8.705, 3.124], [1.287, 6.257, 7.537], [9.4, 6.302, 0.094], [7.938, 4.354, 1.4], [9.016, 9.215, 10.418], [0.005, 8.555, 6.856], [8.776, 10.43, 1.763], [3.46, 6.929, 5.938], [9.949, 3.744, 2.517], [1.048, 5.416, 1.608], [6.163, 3.66, 7.958], [8.537, 8.305, 7.306], [10.235, 4.019, 0.065], [5.726, 5.075, 0.389], [0.507, 2.919, 4.167], [5.861, 1.311, 9.104], [6.568, 2.79, 0.053], [3.316, 9.05, 10.485], [6.637, 4.131, 5.164], [5.134, 7.448, 0.057], [3.937, 7.779, 8.315], [4.702, 9.187, 1.951], [4.31, 3.727, 9.681], [3.216, 6.121, 10.069], [4.318, 2.585, 1.065], [7.474, 7.536, 9.617], [5.643, 9.349, 9.467], [3.619, 5.045, 1.51], [7.291, 6.778, 1.179], [2.652, 6.193, 3.521], [7.73, 10.192, 8.56], [7.075, 9.34, 5.669], [0.41, 5.342, 4.043], [2.208, 10.138, 1.535], [7.126, 5.859, 3.396], [7.744, 4.76, 9.818], [7.564, 6.787, 5.541], [5.112, 6.759, 2.383], [5.776, 3.958, 2.528]], "Ni": [[1.695, 0.882, 3.371], [10.457, 1.95, 7.341], [0.108, 9.836, 2.885], [1.906, 2.475, 5.945], [5.29, 2.225, 4.109], [1.62, 8.222, 8.884], [1.788, 0.939, 7.813], [7.52, 0.459, 10.662], [8.338, 0.024, 4.182], [0.68, 7.515, 2.849], [6.209, 7.945, 7.486], [0.287, 2.04, 9.817], [7.844, 2.797, 3.478]], "Zr": [[10.751, 10.379, 8.758], [1.686, 3.562, 8.251], [9.501, 8.358, 4.478], [2.998, 3.212, 3.422], [0.428, 0.202, 5.371], [6.855, 1.52, 5.914], [8.544, 2.153, 9.006], [2.577, 1.088, 10.375], [3.599, 0.721, 5.602], [6.621, 1.025, 2.255], [0.667, 8.252, 0.384], [2.713, 8.989, 3.883]]}}, "structure_relaxed_by_dft": {"cubic_cell_side_angstrom": 10.818, "positions_angstrom": {"Cu": [[8.937, 4.718, 4.644], [4.637, 5.282, 4.333], [2.261, 4.886, 5.627], [6.889, 9.125, 0.748], [8.96, 2.101, 0.952], [5.513, 7.583, 4.591], [9.252, 2.154, 5.282], [1.15, 7.255, 5.256], [2.178, 9.247, 6.569], [2.118, 3.752, 0.125], [9.392, 6.067, 2.619], [5.596, 5.859, 6.542], [2.923, 7.423, 1.433], [3.65, 5.311, 7.767], [7.822, 5.963, 7.789], [4.301, 3.495, 6.087], [5.476, 10.226, 4.151], [10.067, 7.313, 8.876], [9.185, 8.187, 1.757], [9.85, 6.306, 6.411], [3.429, 10.174, 8.394], [8.409, 3.786, 6.883], [0.898, 5.78, 9.932], [10.766, 0.202, 0.578], [10.794, 4.123, 6.24], [4.047, 1.892, 7.919], [4.514, 8.995, 6.159], [9.982, 4.717, 8.53], [5.059, 0.358, 0.226], [9.012, 10.681, 6.595], [5.58, 10.563, 7.415], [5.657, 5.928, 8.987], [9.947, 1.298, 3.025], [0.843, 2.301, 1.528], [3.945, 0.651, 2.61], [7.083, 8.697, 3.105], [1.254, 6.224, 7.523], [9.452, 6.263, 0.131], [7.918, 4.358, 1.417], [9.034, 9.267, 10.371], [10.816, 8.529, 6.859], [8.771, 10.433, 1.771], [3.43, 6.947, 5.94], [9.952, 3.776, 2.497], [1.001, 5.46, 1.582], [6.169, 3.677, 7.934], [8.546, 8.313, 7.306], [10.27, 3.991, 0.053], [5.707, 5.055, 0.385], [0.453, 2.93, 4.177], [6.022, 1.391, 9.022], [6.559, 2.764, 0.097], [3.298, 9.078, 10.506], [6.604, 4.11, 5.2], [5.149, 7.445, 0.03], [3.972, 7.747, 8.36], [4.698, 9.254, 1.813], [4.326, 3.662, 9.654], [3.264, 6.023, 10.086], [4.282, 2.61, 1.086], [7.506, 7.534, 9.652], [5.613, 9.412, 9.516], [3.594, 5.04, 1.539], [7.301, 6.752, 1.184], [2.604, 6.181, 3.491], [7.696, 10.208, 8.519], [7.047, 9.348, 5.708], [0.388, 5.349, 4.051], [2.106, 10.142, 1.574], [7.085, 5.827, 3.413], [7.783, 4.733, 9.826], [7.602, 6.769, 5.538], [5.101, 6.793, 2.369], [5.743, 3.961, 2.547]], "Ni": [[1.714, 0.928, 3.385], [10.465, 1.94, 7.328], [0.076, 9.862, 2.894], [1.906, 2.479, 5.889], [5.293, 2.219, 4.129], [1.632, 8.188, 8.838], [1.785, 0.968, 7.771], [7.552, 0.461, 10.669], [8.3, 0.002, 4.199], [0.685, 7.558, 2.83], [6.237, 7.995, 7.572], [0.343, 2.059, 9.774], [7.802, 2.819, 3.473]], "Zr": [[0.002, 10.377, 8.722], [1.779, 3.531, 8.217], [9.479, 8.426, 4.468], [2.967, 3.218, 3.455], [0.422, 0.186, 5.32], [6.815, 1.495, 6.007], [8.61, 2.149, 9.042], [2.55, 1.039, 10.372], [3.571, 0.693, 5.565], [6.627, 0.995, 2.292], [0.663, 8.241, 0.336], [2.801, 8.944, 3.841]]}}, "run_times": ["tight r²SCAN relaxation in our DFT code, 6 runs (99 to 101 atoms): 27 to 47 s each on 16 vCPUs (AMD EPYC, Intel Xeon).", "r²SCAN relaxations in our DFT code at a strain of each sign, 31 runs (99 to 101 atoms): 43 to 338 s each on 16 vCPUs (AMD EPYC, Intel Xeon)."]}